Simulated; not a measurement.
{"formula": "NaAgSnCl6", "space_group": "P-31c", "property": "relaxed structure and formation energy", "method": {"name": "r²SCAN+rVV10", "program": "dft"}, "notes": ["A learned potential took the relaxation's first steps, and DFT finished it. No distortion of lower symmetry was looked for, except any that an order of spins or orbitals brings, so the crystal may be unstable against one.", "The values with spin–orbit coupling rest on a further run, with no atom moved. All the others leave it out.", "The hull is built from a list of measured and predicted phases of these elements, in the same method. Most of those were relaxed by a learned potential and then loosely by DFT, which in a few left the potential's cell as it was.", "In our tests the cohesive energies of 22 transition metals missed by 0.4 eV per atom on average, and a compound carries its elements' errors in proportion.", "The formation energy is relative to bcc Na, fcc Ag, grey Sn and Cl₂ molecules.", "Our list of phases has no other structure of this formula, so none was compared.", "r²SCAN+rVV10 puts Cu's and Ag's filled d levels too high, so such a compound's gap is typically 1 to 2 eV too narrow, and can close."], "values": {"formation_energy_eV_per_atom": -1.309, "energy_above_hull_meV_per_atom": 15, "cohesive_energy_eV_per_atom": 3.05, "band_gap_eV": 1.92, "gap_is_direct": true, "least_direct_gap_eV": 1.92, "density_g_per_cm3": 3.49, "volume_Å3_per_atom": 24.45, "magnetic_order": "none", "formation_energy_with_spin_orbit_eV_per_atom": -1.305, "band_gap_with_spin_orbit_eV": 1.89, "least_direct_gap_with_spin_orbit_eV": 1.89, "dimensions_of_bonding": 3, "is_polar": false, "nearest_neighbours_Å": {"Sn–Cl": 2.46, "Ag–Cl": 2.73, "Na–Cl": 2.73}, "neighbours": {"Na": "6 Cl at 2.73 Å [NaCl₆ octahedron, angles 80 to 95°]", "Ag": "6 Cl at 2.73 Å [AgCl₆ octahedron, angles 86 to 94°]", "Sn": "6 Cl at 2.46 Å [SnCl₆ octahedron]", "Cl": "1 Sn at 2.46 Å, 1 Na at 2.73 Å and 1 Ag at 2.73 Å"}, "shortest_distances_of_other_pairs_Å": {"Na–Sn": 3.83}, "lowest_mixture_of_other_formulas": [{"formula": "Ag2SnCl6", "space_group": "Pnnm", "share_of_atoms": 0.5, "formation_energy_eV_per_atom": -0.984, "structure_is_from": "OQMD"}, {"formula": "Na2SnCl6", "space_group": "P2_1/c", "share_of_atoms": 0.5, "formation_energy_eV_per_atom": -1.663, "structure_is_by_analogy": true}], "energy_above_that_mixture_meV_per_atom": 15}, "structure": {"cell": {"a": 6.631, "c": 11.56}, "sites": [["Na", "2c", "1/3", "2/3", 0.25], ["Ag", "2b", 0, 0, 0], ["Sn", "2d", "2/3", "1/3", 0.25], ["Cl", "12i", 0.0318, 0.3626, 0.6271]], "relaxed_in": "r²SCAN+rVV10", "before_relaxation": {"source": "a calculated one from the Alexandria database", "space_group": "P-31c", "cell": {"a": 6.787, "c": 11.821}, "sites": [["Na", "2c", "1/3", "2/3", 0.25], ["Ag", "2b", 0, 0, 0], ["Sn", "2d", "2/3", "1/3", 0.25], ["Cl", "12i", 0.0356, 0.3652, 0.6286]]}}, "notes_on_the_results": {"notes": ["Through its 6 Cl, Na shares edges with 3 Sn, and corners with 6 Ag. Through its 6 Cl, Ag shares corners with 6 Na and 6 Sn. Through its 6 Cl, Sn shares edges with 3 Na, and corners with 6 Ag.", "No moments survive from a start with parallel spins.", "The band gap is direct, at Γ."], "on_the_method": {"known_error": "On compounds with a large volume per atom in our tests, it missed measured formation enthalpies by 0.06 eV per atom and volumes by 1.7% on average. Its competing phases and elements may have used any of our builds. Put on one zero, their energies agreed within 0.13 meV per atom in nine of ten, but about one magnetic run in fifty ended in another state."}}, "run_times": {"relaxation_and_ground_state": ["The learned potential PET-MAD, first guess at the structure, which DFT may not use (18 atoms): 9 s on 4 vCPUs (Intel Xeon).", "r²SCAN+rVV10 single point, 2 runs (18 atoms): 12 s (18 k-points) and 28 s (32 k-points, spin-polarised) on 4 vCPUs (Intel Xeon).", "r²SCAN+rVV10 single point (18 atoms, 144 k-points): 12 s on 16 vCPUs (Intel Xeon).", "r²SCAN+rVV10 relaxation (18 atoms, 32 k-points, 5 steps): 5 s on 16 vCPUs (AMD EPYC).", "r²SCAN+rVV10 single point with band energies, 2 runs (18 atoms, 32 k-points): 8 s (bands at 15 k-points) and 9 s (bands at 38 k-points) on 16 vCPUs (Intel Xeon).", "r²SCAN+rVV10+SOC single point with band energies (18 atoms, 18 k-points, bands at 10 k-points): 19 s on 16 vCPUs (Intel Xeon).", "Together these used 17 vCPU-minutes."]}}